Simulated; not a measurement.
{"formula": "CaNiIn6", "space_group": "P4/mmm", "property": "relaxed structure and formation energy", "method": {"name": "r²SCAN", "program": "dft", "known_error": "On alloys and other crystals with few anions or none in our tests, it missed measured formation enthalpies by 0.05 eV per atom and volumes by 1.5% on average. Its competing phases and elements may have used any of our builds. Put on one zero, their energies agreed within 0.13 meV per atom in nine of ten, but about one magnetic run in fifty ended in another state."}, "notes": ["A learned potential took the relaxation's first steps, and DFT finished it. No distortion of lower symmetry was looked for, except any that an order of spins or orbitals brings, so the crystal may be unstable against one.", "The hull is built from a list of measured and predicted phases of these elements, in the same method. Most of those were relaxed by a learned potential and then loosely by DFT, which in a few left the potential's cell as it was.", "In our tests the cohesive energies of 22 transition metals missed by 0.4 eV per atom on average, and a compound carries its elements' errors in proportion.", "The states at the Fermi level are averaged over about 0.1 eV.", "A label such as In1 counts that element's sites, in the structure's order.", "The formation energy is relative to fcc Ca, ferromagnetic fcc Ni and tetragonal In.", "Our list of phases has no other structure of this formula, so none was compared."], "values": {"formation_energy_eV_per_atom": -0.256, "energy_above_hull_meV_per_atom": 43, "cohesive_energy_eV_per_atom": 2.9, "band_gap_eV": 0.0, "states_at_fermi_level_per_eV_per_atom": 0.32, "unenhanced_sommerfeld_coefficient_mJ_per_K2_per_mol_of_atoms": 0.75, "density_g_per_cm3": 6.74, "volume_Å3_per_atom": 24.26, "magnetic_order": "none", "dimensions_of_bonding": 3, "is_polar": false, "nearest_neighbours_Å": {"Ni–In": 2.7, "In–In": 2.76, "Ca–In": 3.46}, "neighbours": {"Ca": "16 In (8 at 3.46 and 8 at 4.00 Å)", "Ni": "8 In at 2.70 Å [cube]", "In1": "5 In (1 at 2.76 and 4 at 2.96 Å) and 4 Ca at 3.46 Å", "In2": "2 Ni at 2.70 Å, 7 In (2 at 2.96, 1 at 3.02 and 4 at 3.17 Å) and 2 Ca at 4.00 Å"}, "lowest_mixture_of_other_formulas": [{"formula": "Ni3In7", "space_group": "Im-3m", "share_of_atoms": 0.417, "formation_energy_eV_per_atom": -0.183, "structure_is_from": "the Materials Project"}, {"formula": "CaIn2", "space_group": "P6_3/mmc", "share_of_atoms": 0.375, "formation_energy_eV_per_atom": -0.594, "structure_is_from": "the Materials Project"}, {"formula": "In", "share_of_atoms": 0.208}], "energy_above_that_mixture_meV_per_atom": 43}, "structure": {"cell": {"a": 4.487, "c": 9.639}, "sites": [["Ca", "1a", 0, 0, 0], ["Ni", "1b", 0, 0, 0.5], ["In", "2h", 0.5, 0.5, 0.1433], ["In", "4i", 0, 0.5, 0.3435]], "relaxed_in": "r²SCAN", "before_relaxation": {"source": "a guess, made by putting other elements into a known structure and scaling its cell", "space_group": "P4/mmm", "cell": {"a": 4.521, "c": 9.601}, "sites": [["Ca", "1a", 0, 0, 0], ["Ni", "1b", 0, 0, 0.5], ["In", "2h", 0.5, 0.5, 0.1466], ["In", "4i", 0, 0.5, 0.3421]]}}, "notes_on_the_results": {"notes": ["No lower state came from starting with parallel or opposed spins."]}, "run_times": {"relaxation_and_ground_state": ["The learned potential PET-OMat, first guess at the structure, which DFT may not use (8 atoms): 10 s on 4 vCPUs (AMD EPYC).", "r²SCAN single point, 11 runs: from 8 s (8 atoms, 200 k-points, light settings) to 28 s (16 atoms, 98 k-points, spin-polarised, light settings) on 4 vCPUs (AMD EPYC), summing to 2.6 min.", "r²SCAN single point (16 atoms, 128 k-points, spin-polarised, light settings): 14 s on 16 vCPUs (AMD EPYC).", "r²SCAN relaxation (8 atoms, 192 k-points, 5 steps): 19 s on 4 vCPUs (AMD EPYC).", "r²SCAN relaxation (8 atoms, 486 k-points, 5 steps): 13 s on 16 vCPUs (AMD EPYC).", "r²SCAN single point with band energies (8 atoms, 216 k-points, bands at 126 k-points): 28 s on 4 vCPUs (AMD EPYC).", "Together these used 21 vCPU-minutes."]}}